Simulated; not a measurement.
{"step": "HCN* → CH* + N*", "face": "CoSi₂(111)", "about": "Part of a network of reactions for the thermal atomic layer deposition of CoSi2 on itself. The slab was cut from the crystal at rev-vdW-DF2's lattice (a = 5.349 Å), and is 10.7 Å thick, with its lowest 50% of atoms held and Si outermost. In rev-vdW-DF2 it had the lowest surface energy of 18 endings of 9 low-index faces that aren't polar, each in its smallest cell, at chemical potentials midway between those of the film's equilibria with its two neighbouring solids. In rev-vdW-DF2's tests of this slab with Cl, CO and an adatom, a finer k-mesh than the energies' moved an energy of adsorption by up to 0.02 eV (1.6%), a wider cell (where the site was the same) by 0.01 eV (1.2%), and more held layers by 0.09 eV (7.5%), where the percentages are of those energies' mean size.", "method": "Plane-wave PAW DFT in our DFT code. rev-vdW-DF2 made the structures and vibrations, from starts that learned potentials proposed, and r²SCAN+rVV10, optB88-vdW and RPBE are single points on those structures. optB88-vdW is close kin to rev-vdW-DF2, so their agreement shows little, and RPBE has no dispersion, so it binds large fragments too weakly. A star marks what is adsorbed. Each fragment is alone in its cell on a clean face, where a film that grows is crowded and rough. Energies are electronic, with no zero-point energy unless they say so. The slab is Co36Si72, with its lowest 54 atoms held, in a cell of 1.12 nm² by 27.5 Å, with a dipole correction. Its k-mesh is 2×2 shifted for structures and 3×3 shifted for energies, which are extrapolated from a Gaussian smearing of 0.2 eV. Each energy had a search for lower electronic states. rev-vdW-DF2's also tested for a magnet, and the other methods have spin only where it found one. Wavenumbers are with the slab held still, so by the reduced mass the stretch of a bond to one of its atoms is too low, by up to about half where that atom is much the lighter. Reactants and products are each at their lowest found, and apart, from runs that aren't among those timed here. Free molecules and solids were relaxed in rev-vdW-DF2 too, in cells and meshes of their own, and each method has one cutoff for them and the slab. Atoms count as bonded within 1.22 times the sum of their covalent radii plus 0.1 Å, and hollows of different stacking aren't told apart.", "search": "The learned potential PET-MAD began 18 scans and 40 guesses with the bonds half made, and refined the lowest, which it also tried at 24 other places. Another learned potential climbed from 32 copies of the lowest tops. DFT tried 4 of the lowest paths, and a lower one may exist. Moves between sites and conformers are taken to be faster than the step. One calculator jumped between all these structures, which is the likely cause of any warning on its trajectory's energy.", "known_errors": ["Against 15 barriers of small molecules on Ru, Rh, Ir and NiAl, derived from measurements (three are those of functionals that match molecular beams, one of them RPBE), the mean absolute error was 0.41 eV (46% of the mean size) in rev-vdW-DF2, 0.50 (55%) in r²SCAN+rVV10, 0.35 (39%) in optB88-vdW and 0.16 (18%) in RPBE. On average rev-vdW-DF2 put the 7 from the gas 0.56 eV (77%) too low, the 5 splittings on the surface 0.29 eV (31%) too low and the 3 recombinations 0.28 eV (22%) too high. In rev-vdW-DF2, 29 differences between them of over 0.2 eV (0.87 on average) were 58% off, and 86% had the right sign. So rev-vdW-DF2 missed our pass mark (0.2 eV and 25%, with differences under 50% off and 85% right in sign). RPBE met it. Trends between faces are barely tested. No measured case had a halogen, a precursor or a large ligand, or was on Mo or a silicide.", "A random 162 steps were searched again on PET-MAD alone, about three times as hard and from another seed. In rev-vdW-DF2 its top was over 0.1 eV lower (about 14% of a typical barrier) in 24, and that much higher in 11. Only 10 of the lower ones were converged saddles that lead to the products, and those were at most 0.5 eV lower.", "As a test of the program alone, VASP made r²SCAN+rVV10 single points on the same structures for 1099 steps of smaller fragments without spin. Its barriers differed from our DFT code's by a mean 0.004 eV (0.6% of their mean size), and by at most 0.03."], "outcome": "The top is a saddle that was converged on DFT's forces, with a negative curvature along its mode. DFT relaxations from its two sides gave the structures before and after it. Those could stop at 0.05 eV/Å, so either may be a shelf and no true minimum.", "top_above_the_reactants_eV": {"rev-vdW-DF2": 2.03, "r²SCAN+rVV10": 2.37, "optB88-vdW": 1.97, "RPBE": 1.98, "range": "0.40 eV, 19% of their mean size (0.40 eV without RPBE)"}, "top_above_the_free_molecule_eV": {"rev-vdW-DF2": 0.67, "r²SCAN+rVV10": 0.75, "optB88-vdW": 0.69, "RPBE": 1.27, "range": "0.60 eV, 71% of their mean size (0.08 eV without RPBE)", "signs": "agree"}, "reaction_energy_eV": {"rev-vdW-DF2": 1.28, "r²SCAN+rVV10": 1.2, "optB88-vdW": 1.29, "RPBE": 1.58, "range": "0.38 eV, 28% of their mean size (0.09 eV without RPBE)", "signs": "agree"}, "rates": {"about": "By transition-state theory, at kT/h over the highest in free energy of the top and the two sides, with no tunnelling, diffusion or count of equivalent paths. Where two fragments meet, a constant is per site, and is to be multiplied by both coverages. The adsorbate's atoms vibrate harmonically on a rigid slab, with imaginary modes and those under 50 cm⁻¹ raised to that, which understates the entropy of what is loosely bound.", "°C": [200, 300, 400], "forward": {"rev-vdW-DF2_zero_point_change_to_the_top_eV": -0.07, "rev-vdW-DF2_prefactor_over_the_top_at_300_°C_per_s": "7.5e+12", "log10_rate_constant_per_s": {"rev-vdW-DF2": [-8.1, -4.4, -1.7], "r²SCAN+rVV10": [-11.7, -7.3, -4.3], "optB88-vdW": [-7.4, -3.8, -1.3], "RPBE": [-7.5, -3.9, -1.3], "range": [4.3, 3.5, 3.0], "range_without_RPBE": [4.3, 3.5, 3.0]}}, "backward": {"rev-vdW-DF2_zero_point_change_to_the_top_eV": -0.06, "rev-vdW-DF2_prefactor_over_the_top_at_300_°C_per_s": "1.0e+13", "log10_rate_constant_per_s": {"rev-vdW-DF2": [5.6, 6.9, 7.9], "r²SCAN+rVV10": [1.1, 3.3, 4.8], "optB88-vdW": [6.3, 7.5, 8.4], "RPBE": [9.3, 10.0, 10.5], "range": [8.2, 6.7, 5.7], "range_without_RPBE": [5.2, 4.2, 3.6]}}, "from_the_gas": {"about": "Of an ideal gas that is trapped at every collision, and then either leaves or takes this step, on 15 sites a nm².", "collisions_per_site_and_s_at_10_Pa": [16000.0, 14000.0, 13000.0], "log10_chance_per_collision": {"rev-vdW-DF2": [-11.3, -10.0, -9.1], "r²SCAN+rVV10": [-12.1, -10.6, -9.6], "optB88-vdW": [-11.5, -10.2, -9.2], "RPBE": [-17.7, -15.3, -13.6], "range": [6.4, 5.3, 4.5], "range_without_RPBE": [0.8, 0.6, 0.5]}}}, "in_rev-vdW-DF2": {"apart": {"HCN*": "C to 1 Co and 1 Si; N to 1 Co and 1 Si", "CH*": "C to 2 Co and 2 Si", "N*": "N to 2 Co and 2 Si"}, "along_the_path": {"before": {"eV_against_the_top_on_the_structures_mesh": -1.71, "parting_C1–N3_Å": 1.3, "bonded": "C to 1 Si; N to 1 Co and 1 Si"}, "top": {"eV_against_the_top_on_the_structures_mesh": 0.0, "parting_C1–N3_Å": 2.19, "bonded": "C to 1 Co and 2 Si; N to 1 Co and 2 Si"}, "after": {"eV_against_the_top_on_the_structures_mesh": -0.58, "parting_C1–N3_Å": 2.98, "bonded": "C to 1 Co and 2 Si; N to 1 Co and 2 Si"}}, "at_the_top": {"bonds_to_the_slab_Å": {"C1–Co(s)": [1.9], "C1–Si(s)": [1.9, 2.15], "N3–Si(s)": [1.83, 1.83], "N3–Co(s)": [2.03]}, "own_bonds_Å": {"C1–H2": 1.09}, "bader_charge_e": -2.57, "bader_charges_e": {"C1": -1.05, "H2": 0.09, "N3": -1.61}, "work_function_eV": {"clean": 5.15, "with_it": 4.97}, "d_band_centre_of_the_bonded_atoms_when_clean_eV": -1.26, "largest_move_of_a_slab_atom_Å": 0.48, "wavenumbers_cm-1": "220i 278 407 430 518 591 730 885 3048", "structure_Å": "C1 0.00 0.00 1.02; H2 -0.06 -0.21 2.10; N3 2.19 -0.16 1.02; Co(s) -0.64 -0.69 -0.63; Si(s) 1.28 -1.57 0.29; Si(s) -0.57 1.60 0.15; Co(s) 3.09 -0.60 -0.74; Si(s) 2.82 1.42 0.35"}}, "notes": ["No barrier was sought between the gas and its adsorbed state."], "notes_on_the_results": {"doubts": ["N* moves an atom of the slab by 0.81 Å, so it doesn't simply lie on the face as that was cut."]}, "run_times": ["a search for a fragment's poses with the learned potential PET-MAD (111 atoms): 256 s on 16 vCPUs (AMD EPYC).", "a search for a step's saddles with the learned potential PET-MAD (111 atoms): 1,015 s on 16 vCPUs (AMD EPYC).", "rev-vdW-DF2 search for a saddle and its ends in our DFT code, with the learned potential PET-MAD choosing the steps, 2 runs (111 atoms): 563 to 1,359 s each on 16 vCPUs (AMD EPYC).", "rev-vdW-DF2 relaxation of a slab in our DFT code (108 atoms): 32 s on 16 vCPUs (AMD EPYC).", "rev-vdW-DF2 single point on a slab in our DFT code, with a search for lower electronic states, 3 runs (108 to 111 atoms): 19 to 384 s each on 16 vCPUs (AMD EPYC).", "r²SCAN+rVV10 single point on a slab in our DFT code, with a search for lower electronic states, 2 runs (108 to 111 atoms): 115 to 217 s each on 16 vCPUs (AMD EPYC).", "optB88-vdW single point on a slab in our DFT code, with a search for lower electronic states, 2 runs (108 to 111 atoms): 45 to 93 s each on 16 vCPUs (AMD EPYC).", "RPBE single point on a slab in our DFT code, with a search for lower electronic states, 2 runs (108 to 111 atoms): 34 to 63 s each on 16 vCPUs (AMD EPYC).", "searches for saddles and their ends with a learned potential, and not DFT (111 atoms): 6 s on one shared H100.", "rev-vdW-DF2 force constants of an adsorbate by finite differences in our DFT code (111 atoms): 430 s on 16 vCPUs (AMD EPYC)."]}